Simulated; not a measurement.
{"formula": "Li2PbMnF6", "space_group": "R3", "property": "refractive index and optical absorption", "method": {"name": "r²SCAN+U by independent particles, moved to HSE06's gap, without excitons, local fields, phonons or spin–orbit coupling", "program": "dft", "known_error": "We have no test on magnets, and in our tests on 54 other crystals with direct gaps over 1.2 eV, it missed the refractive index measured below the gap by 3% on average."}, "notes": ["In a magnet one shift for all transitions is crude, and those within an ion's own shell, which colour many such crystals, are missing. If p, d or f levels of Pb form a band edge, spin–orbit coupling mixes them, which can brighten a weak or forbidden transition, though not one that parity forbids, and can shrink the spread between polarisations.", "Spin–orbit coupling, which is left out, narrows the band gap by an estimated 0.32 eV, and may move the onsets by as much.", "The onsets share the error of HSE06's gap. In our tests on 44 magnetic insulators of 3d metals, HSE06 missed the measured gap, mostly an edge of absorption, by 0.7 eV on average, and was usually too wide.", "The remaining notes are on the crystal's structure and ground state.", "In our tests on five chlorides and bromides, the gap in r²SCAN with a U was up to 1.5 eV too narrow. We have tested no fluoride, whose gap may be several eV too narrow.", "With spin–orbit coupling a gap in r²SCAN+U is usually too narrow, so it needn't be nearer the real one than the gap without.", "r²SCAN+U can choose the wrong magnetic order, or give one to a crystal that really has none."], "caution": "The crystal's structure or ground state is in some doubt; see the notes after the results.", "structure": {"cell": {"a": 5.402, "c": 14.037}, "sites": [["Li", "3a", 0, 0, 0], ["Li", "3a", 0, 0, 0.4969], ["Pb", "3a", 0, 0, 0.2286], ["Mn", "3a", 0, 0, 0.7089], ["F", "9b", 0.0082, 0.3726, 0.7624], ["F", "9b", 0.0143, 0.5665, 0.2655]], "relaxed_in": "r²SCAN+U (U = 1.7 eV on Mn)", "starting_structure": "a calculated one from the Alexandria database"}, "values": {"refractive_index_at_long_wavelengths": 1.64, "electronic_permittivity": 2.68, "refractive_index_at_589_nm": 1.66, "refractive_index_at_589_nm_by_polarisation": {"across c": 1.66, "along c": 1.65}, "birefringence_at_long_wavelengths": 0.009, "birefringence_at_589_nm": 0.008, "abbe_number": 46, "onset_of_direct_absorption_at_1_per_μm_eV": 5.67, "onset_above_band_gap_eV": 0.38, "onset_of_direct_absorption_at_10_per_μm_eV": 6.24, "direct_absorption_at_589_nm_per_μm": 0, "efficiency_of_an_ideal_solar_cell_0.5_μm_thick_by_direct_absorption_percent": 0.0}, "ground_state": {"method": "r²SCAN+U", "program": "dft", "energy_above_hull_meV_per_atom": 43, "magnetic_order": "antiferromagnetic", "kind_of_order_is_decided_in_this_method": false}, "notes_on_the_results": {"notes": ["Every transition is moved up by 1.03 eV, which makes the least direct gap 5.37 eV, as in HSE06. The band gap in HSE06 is 5.29 eV, and without phonons nothing is absorbed between the two.", "The transition across r²SCAN+U's least direct gap is weak: its Kane energy 2|p|²/m is 0.09 eV, as a mean over polarisations (0.14 across c and 0.00 along c). The first transition at that point whose mean Kane energy is 1 eV or more lies 0.76 eV higher.", "Direct absorption that is under 1 per μm, but can still matter in a thick piece, begins at the least direct gap of 5.37 eV.", "Some polarisation reaches 1 per μm at 5.60 eV, and at 5.75 eV all of them do, a spread of 0.15 eV. By axis, it is first reached at 5.64 eV across c and 5.69 eV along c.", "Up to 12 eV, the mean ε₂, smoothed by 0.1 eV, has peaks of 2.3 at 7.0 eV, 2.4 at 7.6 eV and 3.2 at 8.8 eV.", "The remaining notes are on the crystal's structure and ground state.", "The magnetic order is undecided, since the lowest states are too close to rank with confidence.", "The gap depends on the order: in r²SCAN+U and on the same k-points, another state, with a net moment of 5.0 μB per formula unit, has a gap that is 0.11 eV narrower."]}, "run_times": {"this_property": ["HSE06 single point with band energies (20 atoms, 24 k-points, bands at 5 k-points, spin-polarised): 60 s on 16 vCPUs (Intel Xeon).", "r²SCAN+U single point with independent-particle optics (20 atoms, 200 k-points, 142 bands, k·p interpolation between the k-points, spin-polarised): 2.7 min on 16 vCPUs (AMD EPYC).", "r²SCAN+U single point with independent-particle optics (20 atoms, 200 k-points, 1 k-point for the optics, 43 empty bands, spin-polarised): 2.1 min on 16 vCPUs (Intel Xeon).", "Together these used 93 vCPU-minutes."]}}